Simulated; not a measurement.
{"material": "amorphous Ti₀.₆Zr₀.₄O₂ on 3C-SiC", "family": "amorphous insulators on silicon, germanium and other cubic channels", "design": {"channel": "3C-SiC", "host": "Ti", "guest": "Zr", "share": 0.4, "nitrogen": 0}, "what": "one periodic stack of amorphous Ti₀.₆Zr₀.₄O₂ and 3C-SiC(001), with two interfaces", "formula": "Ti16Zr11C60O74Si70", "method": "A stack is periodic, with two abrupt interfaces on 3C-SiC(001), and has no native oxide, interlayer, hydrogen or fixed charge. Both of the channel's faces end in Si. The insulator has just enough extra anions to take the electrons of the faces' cut bonds. The insulator was melted and quenched between the faces by the learned potential PET-MAD, with every mass set to 25 u, under restraints that keep the channel whole, its back bonds free of anions, the anions apart and the film unpolarised. Then r²SCAN relaxed it for up to about eight steps at one k-point, with the channel's inner planes held, and lined up the two sides by the potentials at their atoms. The insulator's edges are medians over 6 cells of the glass alone, which PET-MAD quenched and r²SCAN relaxed. They are from PBE0 with 1/ε∞ of exact exchange, in one snapshot of PET-MAD's zero-point and 300 K vibrations. The channel's edges are HSE06's at r²SCAN's lattice, with the valence edge raised as spin–orbit coupling raises r²SCAN's. The code is our DFT code, but for the channel's lattice and spin–orbit shift and the glass's ε∞, which are VASP's.", "check_against_measurements": {"summary": "This method failed its check, against internal photoemission from one group on 12 channels and photoemission from seven groups on silicon. Between channels, a change in the insulator's conduction edge over the channel's valence edge was 0.68 eV off (root mean square), where 0.5 was allowed and predicting no change gives 0.70. A change of insulator was 0.69 eV off for electrons, against 0.64, and 0.87 for holes, against 0.92. Without silica, both were about twice as far off as predicting no change. Against internal photoemission, the conduction edges of insulators other than silica lay 0.5 eV too low on silicon, on average, and 0.5 eV too high on germanium. Barriers for holes were 0.7 eV too high on average, and Al₂O₃'s and HfO₂'s on silicon 0.9 to 2.3 eV too high. Nine of the alloy channels weren't compared, SiGe among them. The channel's gap, which the barrier for electrons subtracts, is unchecked, as are the density, the permittivity and the bonds.", "properties": {}}, "caveats": ["The potential feels no long-range field, and it sets where the ions near the interface end up, and so the interface's dipole. Melting eight pairs again in r²SCAN moved their mean barriers by up to 0.7 eV, and the standard errors leave that out.", "A stack has a gap if r²SCAN gives it over 0.3 eV at its one k-point. The others are averaged in, and the mean is unsound if they are the majority.", "By our own rule, a cell is partly crystallised if its cations' strongest Bragg peak is over half a perfect crystal's. Glassy ones have 0.15 to 0.4 of it, and some lie between.", "The hybrid's gaps of these glasses can miss those of real films by about 2 eV either way. Silica's is 9.9 eV against a measured 8.9 (Afanas'ev and Stesmans, 2000)."], "this_stack": {"electron_barrier_ev": 1.202, "hole_barrier_ev": 1.546, "r2scan_gap_at_one_k_point_ev": 2.309}, "mean_of_all_stacks": {"electron_barrier_ev": 1.123, "hole_barrier_ev": 1.625, "percent_with_a_gap": 100.0}, "partly_crystallised": false, "strongest_bragg_peak_of_the_cations": 0.289, "mean_atom_of_the_channel_faces": {"bonds_to_insulator_anions": 2.0, "bonds_to_insulator_cations": 0.0, "bonds_along_the_face": 0.0, "share_with_under_four_bonds": 0.0}, "largest_force_left_ev_angstrom": 0.081, "quench_ps": 14.1, "structure_from_learned_potential": {"lattice_angstrom": [[8.708, 4.354, 0.0], [-4.354, 8.708, 0.0], [0.0, 0.0, 30.233]], "sites_fractional": [["Si", 0.0313, 0.0263, 0.4402], ["Si", 0.3199, 0.1045, 0.4272], ["Si", 0.1934, 0.3992, 0.4305], ["Si", 0.4801, 0.4944, 0.4284], ["Si", 0.4069, 0.802, 0.4259], ["Si", 0.683, 0.8949, 0.4318], ["Si", 0.6038, 0.1994, 0.4282], ["Si", 0.9013, 0.299, 0.4308], ["Si", 0.7664, 0.5826, 0.4367], ["Si", 0.1255, 0.7138, 0.4393], ["C", 0.2516, 0.2528, 0.3946], ["C", 0.3564, 0.9522, 0.3923], ["C", 0.4469, 0.6471, 0.3928], ["C", 0.5476, 0.3486, 0.3944], ["C", 0.6518, 0.0476, 0.3944], ["C", 0.747, 0.7431, 0.3994], ["C", 0.8423, 0.449, 0.3974], ["C", 0.9555, 0.1497, 0.3971], ["C", 0.0512, 0.8567, 0.4034], ["C", 0.1446, 0.5569, 0.3989], ["Si", 0.1011, 0.2003, 0.3596], ["Si", 0.1989, 0.9016, 0.3609], ["Si", 0.2947, 0.6002, 0.3595], ["Si", 0.3993, 0.3001, 0.3586], ["Si", 0.5039, 0.001, 0.3578], ["Si", 0.6004, 0.6976, 0.3595], ["Si", 0.6983, 0.3995, 0.3594], ["Si", 0.8045, 0.0979, 0.3605], ["Si", 0.901, 0.7999, 0.3641], ["Si", 0.9956, 0.5036, 0.3618], ["C", 0.15, 0.05, 0.324], ["C", 0.45, 0.15, 0.324], ["C", 0.35, 0.45, 0.324], ["C", 0.65, 0.55, 0.324], ["C", 0.55, 0.85, 0.324], ["C", 0.85, 0.95, 0.324], ["C", 0.75, 0.25, 0.324], ["C", 0.05, 0.35, 0.324], ["C", 0.95, 0.65, 0.324], ["C", 0.25, 0.75, 0.324], ["Si", 0.0, 0.0, 0.288], ["Si", 0.3, 0.1, 0.288], ["Si", 0.2, 0.4, 0.288], ["Si", 0.5, 0.5, 0.288], ["Si", 0.4, 0.8, 0.288], ["Si", 0.7, 0.9, 0.288], ["Si", 0.6, 0.2, 0.288], ["Si", 0.9, 0.3, 0.288], ["Si", 0.8, 0.6, 0.288], ["Si", 0.1, 0.7, 0.288], ["C", 0.25, 0.25, 0.252], ["C", 0.35, 0.95, 0.252], ["C", 0.45, 0.65, 0.252], ["C", 0.55, 0.35, 0.252], ["C", 0.65, 0.05, 0.252], ["C", 0.75, 0.75, 0.252], ["C", 0.85, 0.45, 0.252], ["C", 0.95, 0.15, 0.252], ["C", 0.05, 0.85, 0.252], ["C", 0.15, 0.55, 0.252], ["Si", 0.1, 0.2, 0.216], ["Si", 0.2, 0.9, 0.216], ["Si", 0.3, 0.6, 0.216], ["Si", 0.4, 0.3, 0.216], ["Si", 0.5, 1.0, 0.216], ["Si", 0.6, 0.7, 0.216], ["Si", 0.7, 0.4, 0.216], ["Si", 0.8, 0.1, 0.216], ["Si", 0.9, 0.8, 0.216], ["Si", 1.0, 0.5, 0.216], ["C", 0.15, 0.05, 0.18], ["C", 0.45, 0.15, 0.18], ["C", 0.35, 0.45, 0.18], ["C", 0.65, 0.55, 0.18], ["C", 0.55, 0.85, 0.18], ["C", 0.85, 0.95, 0.18], ["C", 0.75, 0.25, 0.18], ["C", 0.05, 0.35, 0.18], ["C", 0.95, 0.65, 0.18], ["C", 0.25, 0.75, 0.18], ["Si", 0.0, 0.0, 0.144], ["Si", 0.3, 0.1, 0.144], ["Si", 0.2, 0.4, 0.144], ["Si", 0.5, 0.5, 0.144], ["Si", 0.4, 0.8, 0.144], ["Si", 0.7, 0.9, 0.144], ["Si", 0.6, 0.2, 0.144], ["Si", 0.9, 0.3, 0.144], ["Si", 0.8, 0.6, 0.144], ["Si", 0.1, 0.7, 0.144], ["C", 0.25, 0.25, 0.108], ["C", 0.35, 0.95, 0.108], ["C", 0.45, 0.65, 0.108], ["C", 0.55, 0.35, 0.108], ["C", 0.65, 0.05, 0.108], ["C", 0.75, 0.75, 0.108], ["C", 0.85, 0.45, 0.108], ["C", 0.95, 0.15, 0.108], ["C", 0.05, 0.85, 0.108], ["C", 0.15, 0.55, 0.108], ["Si", 0.097, 0.2009, 0.0718], ["Si", 0.1995, 0.8995, 0.0689], ["Si", 0.3016, 0.5995, 0.0729], ["Si", 0.4001, 0.2962, 0.073], ["Si", 0.4963, 0.9954, 0.0704], ["Si", 0.5994, 0.6994, 0.072], ["Si", 0.6994, 0.4009, 0.0736], ["Si", 0.8006, 0.1011, 0.0715], ["Si", 0.9026, 0.8049, 0.0704], ["Si", 0.9983, 0.5053, 0.0733], ["C", 0.1424, 0.0552, 0.0307], ["C", 0.4448, 0.1466, 0.034], ["C", 0.3521, 0.4457, 0.0388], ["C", 0.6524, 0.5481, 0.0375], ["C", 0.5461, 0.8445, 0.0332], ["C", 0.8525, 0.9558, 0.0316], ["C", 0.7458, 0.2532, 0.0375], ["C", 0.0456, 0.3557, 0.0382], ["C", 0.9518, 0.6535, 0.0356], ["C", 0.254, 0.744, 0.0342], ["Si", 0.985, 0.0345, 0.9902], ["Si", 0.2881, 0.1258, 0.9976], ["Si", 0.1977, 0.4075, 0.0054], ["Si", 0.5068, 0.481, 0.0037], ["Si", 0.4079, 0.7627, 0.9951], ["Si", 0.6974, 0.8996, 0.9998], ["Si", 0.6007, 0.1946, 0.0011], ["Si", 0.8892, 0.325, 0.004], ["Si", 0.7976, 0.6086, 0.0017], ["Si", 0.1067, 0.6832, 0.9991], ["O", 0.2052, 0.051, 0.8706], ["O", 0.7811, 0.9006, 0.7467], ["Ti", 0.7114, 0.9611, 0.6966], ["Ti", 0.5243, 0.9567, 0.5679], ["O", 0.4822, 0.62, 0.6299], ["Ti", 0.2832, 0.6075, 0.6459], ["O", 0.154, 0.5375, 0.9758], ["O", 0.5116, 0.4611, 0.8403], ["O", 0.7533, 0.7056, 0.6536], ["O", 0.2455, 0.8261, 0.7475], ["O", 0.9191, 0.0729, 0.5776], ["O", 0.5583, 0.1237, 0.5392], ["O", 0.0471, 0.2601, 0.616], ["O", 0.8483, 0.5707, 0.4823], ["Zr", 0.3271, 0.3256, 0.6949], ["O", 0.7437, 0.2439, 0.8915], ["O", 0.8038, 0.2912, 0.5464], ["O", 0.1451, 0.8753, 0.5626], ["O", 0.4628, 0.6134, 0.9753], ["O", 0.845, 0.4641, 0.9759], ["O", 0.0151, 0.8134, 0.8015], ["Ti", 0.5105, 0.1737, 0.7608], ["O", 0.404, 0.2565, 0.8877], ["Ti", 0.7575, 0.7689, 0.5936], ["Ti", 0.9141, 0.1593, 0.8979], ["O", 0.5132, 0.1039, 0.8136], ["O", 0.3843, 0.3258, 0.7629], ["O", 0.8339, 0.4593, 0.6128], ["Ti", 0.1308, 0.8627, 0.7016], ["O", 0.0116, 0.7296, 0.6924], ["Zr", 0.92, 0.9874, 0.7866], ["O", 0.3499, 0.5418, 0.6982], ["O", 0.6088, 0.2432, 0.6156], ["O", 0.9009, 0.0622, 0.8475], ["O", 0.1926, 0.052, 0.4562], ["Zr", 0.9093, 0.5578, 0.6678], ["Zr", 0.2031, 0.8846, 0.9134], ["O", 0.2677, 0.6037, 0.5774], ["O", 0.6487, 0.0494, 0.9748], ["O", 0.2802, 0.756, 0.456], ["O", 0.4607, 0.1528, 0.4538], ["O", 0.2764, 0.7906, 0.659], ["Ti", 0.4714, 0.6114, 0.57], ["Ti", 0.2375, 0.1952, 0.9027], ["O", 0.9264, 0.7087, 0.5764], ["O", 0.748, 0.752, 0.9751], ["Ti", 0.1905, 0.7507, 0.8024], ["O", 0.0476, 0.35, 0.4556], ["Ti", 0.9895, 0.1716, 0.7045], ["O", 0.9255, 0.1924, 0.9736], ["O", 0.8511, 0.0648, 0.6652], ["O", 0.0592, 0.2724, 0.8948], ["Zr", 0.8213, 0.2391, 0.6169], ["Zr", 0.4059, 0.961, 0.6628], ["Ti", 0.1607, 0.3833, 0.59], ["O", 0.8687, 0.3262, 0.6806], ["Zr", 0.5764, 0.6178, 0.6987], ["O", 0.0506, 0.4843, 0.55], ["Ti", 0.107, 0.7024, 0.5492], ["O", 0.9744, 0.0807, 0.4877], ["O", 0.3906, 0.123, 0.7049], ["O", 0.0532, 0.0103, 0.7344], ["O", 0.8878, 0.1966, 0.7532], ["O", 0.7798, 0.9421, 0.4702], ["O", 0.0026, 0.0038, 0.9365], ["O", 0.5281, 0.6154, 0.7611], ["O", 0.0684, 0.7032, 0.49], ["O", 0.1599, 0.0161, 0.6556], ["Ti", 0.7305, 0.345, 0.7273], ["O", 0.592, 0.9293, 0.6255], ["O", 0.2898, 0.0606, 0.9485], ["O", 0.1113, 0.5219, 0.6424], ["O", 0.2477, 0.573, 0.7974], ["O", 0.4539, 0.7916, 0.5501], ["O", 0.7505, 0.2428, 0.4567], ["O", 0.2397, 0.2373, 0.5597], ["O", 0.6444, 0.1214, 0.7172], ["O", 0.553, 0.3398, 0.976], ["O", 0.6122, 0.5415, 0.4572], ["O", 0.3324, 0.3614, 0.6271], ["Zr", 0.7996, 0.0835, 0.5217], ["Zr", 0.1357, 0.0677, 0.5912], ["O", 0.3392, 0.4471, 0.4558], ["O", 0.6464, 0.3024, 0.7817], ["O", 0.6739, 0.6306, 0.5637], ["Zr", 0.843, 0.494, 0.5451], ["Ti", 0.4644, 0.2607, 0.5791], ["Ti", 0.4179, 0.4995, 0.7913], ["O", 0.5379, 0.8479, 0.4551], ["O", 0.7758, 0.5339, 0.7214], ["O", 0.5738, 0.3893, 0.6978], ["O", 0.5443, 0.843, 0.6998], ["Zr", 0.5771, 0.271, 0.8537], ["O", 0.3749, 0.0495, 0.6004], ["O", 0.0809, 0.7824, 0.9586], ["O", 0.3688, 0.8285, 0.9488], ["O", 0.2409, 0.7831, 0.8586], ["O", 0.4842, 0.4257, 0.5522], ["O", 0.1351, 0.289, 0.7063], ["O", 0.7146, 0.9097, 0.554], ["O", 0.2418, 0.2777, 0.9747]]}, "structure_after_r2scan": {"lattice_angstrom": [[8.708, 4.354, 0.0], [-4.354, 8.708, 0.0], [0.0, 0.0, 30.233]], "sites_fractional": [["Si", 0.0358, 0.0239, 0.4383], ["Si", 0.3222, 0.1047, 0.4277], ["Si", 0.1954, 0.3987, 0.4305], ["Si", 0.4821, 0.4946, 0.4286], ["Si", 0.4054, 0.8009, 0.4254], ["Si", 0.6813, 0.8942, 0.4343], ["Si", 0.6055, 0.1993, 0.4291], ["Si", 0.9023, 0.2984, 0.4305], ["Si", 0.7689, 0.5808, 0.4368], ["Si", 0.1259, 0.7116, 0.439], ["C", 0.253, 0.2524, 0.3948], ["C", 0.3569, 0.9526, 0.3924], ["C", 0.4469, 0.6463, 0.3929], ["C", 0.5488, 0.3481, 0.3949], ["C", 0.6537, 0.0466, 0.3957], ["C", 0.7486, 0.7442, 0.4007], ["C", 0.8433, 0.4484, 0.3972], ["C", 0.9567, 0.1491, 0.3969], ["C", 0.0522, 0.8554, 0.4033], ["C", 0.145, 0.556, 0.399], ["Si", 0.1022, 0.2006, 0.3597], ["Si", 0.2001, 0.9017, 0.3608], ["Si", 0.2953, 0.6, 0.3596], ["Si", 0.4005, 0.3002, 0.3589], ["Si", 0.5051, 0.0009, 0.3584], ["Si", 0.6012, 0.6979, 0.3601], ["Si", 0.6987, 0.3995, 0.3595], ["Si", 0.8046, 0.0975, 0.3608], ["Si", 0.9009, 0.7998, 0.3643], ["Si", 0.9961, 0.5031, 0.3618], ["C", 0.15, 0.05, 0.324], ["C", 0.45, 0.15, 0.324], ["C", 0.35, 0.45, 0.324], ["C", 0.65, 0.55, 0.324], ["C", 0.55, 0.85, 0.324], ["C", 0.85, 0.95, 0.324], ["C", 0.75, 0.25, 0.324], ["C", 0.05, 0.35, 0.324], ["C", 0.95, 0.65, 0.324], ["C", 0.25, 0.75, 0.324], ["Si", 0.0, 0.0, 0.288], ["Si", 0.3, 0.1, 0.288], ["Si", 0.2, 0.4, 0.288], ["Si", 0.5, 0.5, 0.288], ["Si", 0.4, 0.8, 0.288], ["Si", 0.7, 0.9, 0.288], ["Si", 0.6, 0.2, 0.288], ["Si", 0.9, 0.3, 0.288], ["Si", 0.8, 0.6, 0.288], ["Si", 0.1, 0.7, 0.288], ["C", 0.25, 0.25, 0.252], ["C", 0.35, 0.95, 0.252], ["C", 0.45, 0.65, 0.252], ["C", 0.55, 0.35, 0.252], ["C", 0.65, 0.05, 0.252], ["C", 0.75, 0.75, 0.252], ["C", 0.85, 0.45, 0.252], ["C", 0.95, 0.15, 0.252], ["C", 0.05, 0.85, 0.252], ["C", 0.15, 0.55, 0.252], ["Si", 0.1, 0.2, 0.216], ["Si", 0.2, 0.9, 0.216], ["Si", 0.3, 0.6, 0.216], ["Si", 0.4, 0.3, 0.216], ["Si", 0.5, 1.0, 0.216], ["Si", 0.6, 0.7, 0.216], ["Si", 0.7, 0.4, 0.216], ["Si", 0.8, 0.1, 0.216], ["Si", 0.9, 0.8, 0.216], ["Si", 1.0, 0.5, 0.216], ["C", 0.15, 0.05, 0.18], ["C", 0.45, 0.15, 0.18], ["C", 0.35, 0.45, 0.18], ["C", 0.65, 0.55, 0.18], ["C", 0.55, 0.85, 0.18], ["C", 0.85, 0.95, 0.18], ["C", 0.75, 0.25, 0.18], ["C", 0.05, 0.35, 0.18], ["C", 0.95, 0.65, 0.18], ["C", 0.25, 0.75, 0.18], ["Si", 0.0, 0.0, 0.144], ["Si", 0.3, 0.1, 0.144], ["Si", 0.2, 0.4, 0.144], ["Si", 0.5, 0.5, 0.144], ["Si", 0.4, 0.8, 0.144], ["Si", 0.7, 0.9, 0.144], ["Si", 0.6, 0.2, 0.144], ["Si", 0.9, 0.3, 0.144], ["Si", 0.8, 0.6, 0.144], ["Si", 0.1, 0.7, 0.144], ["C", 0.25, 0.25, 0.108], ["C", 0.35, 0.95, 0.108], ["C", 0.45, 0.65, 0.108], ["C", 0.55, 0.35, 0.108], ["C", 0.65, 0.05, 0.108], ["C", 0.75, 0.75, 0.108], ["C", 0.85, 0.45, 0.108], ["C", 0.95, 0.15, 0.108], ["C", 0.05, 0.85, 0.108], ["C", 0.15, 0.55, 0.108], ["Si", 0.0972, 0.201, 0.0719], ["Si", 0.1999, 0.8995, 0.069], ["Si", 0.3016, 0.5997, 0.0728], ["Si", 0.4, 0.2966, 0.073], ["Si", 0.4967, 0.9956, 0.0705], ["Si", 0.5995, 0.6992, 0.072], ["Si", 0.6995, 0.4008, 0.0735], ["Si", 0.8009, 0.1013, 0.0714], ["Si", 0.9028, 0.8046, 0.0704], ["Si", 0.9987, 0.5051, 0.0732], ["C", 0.1436, 0.055, 0.0309], ["C", 0.4453, 0.1468, 0.0343], ["C", 0.3519, 0.4459, 0.0389], ["C", 0.6523, 0.5481, 0.0377], ["C", 0.5469, 0.8448, 0.0337], ["C", 0.8534, 0.9559, 0.0319], ["C", 0.7462, 0.2533, 0.0376], ["C", 0.0458, 0.3553, 0.0383], ["C", 0.9524, 0.6537, 0.0354], ["C", 0.2542, 0.7445, 0.0343], ["Si", 0.9867, 0.0345, 0.9911], ["Si", 0.2895, 0.1256, 0.998], ["Si", 0.1977, 0.4073, 0.0057], ["Si", 0.5064, 0.4816, 0.004], ["Si", 0.4094, 0.7638, 0.996], ["Si", 0.6979, 0.8997, 0.0003], ["Si", 0.6011, 0.195, 0.0015], ["Si", 0.8896, 0.3244, 0.0041], ["Si", 0.7977, 0.6081, 0.002], ["Si", 0.1077, 0.6834, 0.9989], ["O", 0.2068, 0.0546, 0.8712], ["O", 0.7987, 0.8973, 0.7453], ["Ti", 0.729, 0.9723, 0.6959], ["Ti", 0.5483, 0.9607, 0.5776], ["O", 0.5083, 0.6141, 0.6322], ["Ti", 0.3048, 0.6101, 0.6466], ["O", 0.1539, 0.5368, 0.9763], ["O", 0.5231, 0.4664, 0.845], ["O", 0.7793, 0.7015, 0.6529], ["O", 0.2683, 0.8396, 0.7473], ["O", 0.9474, 0.0752, 0.5789], ["O", 0.578, 0.1165, 0.5443], ["O", 0.0762, 0.2571, 0.6197], ["O", 0.8542, 0.5639, 0.482], ["Zr", 0.3458, 0.3324, 0.6981], ["O", 0.7526, 0.243, 0.895], ["O", 0.8266, 0.2876, 0.547], ["O", 0.1692, 0.8704, 0.5637], ["O", 0.4623, 0.6144, 0.9759], ["O", 0.8448, 0.4638, 0.9764], ["O", 0.0354, 0.8152, 0.8025], ["Ti", 0.5269, 0.1821, 0.7639], ["O", 0.4103, 0.2574, 0.8882], ["Ti", 0.7917, 0.7524, 0.5939], ["Ti", 0.9229, 0.1579, 0.8988], ["O", 0.5255, 0.1098, 0.8163], ["O", 0.3991, 0.3342, 0.7669], ["O", 0.8681, 0.4565, 0.613], ["Ti", 0.1444, 0.8642, 0.703], ["O", 0.0333, 0.7228, 0.6944], ["Zr", 0.9296, 0.9836, 0.7876], ["O", 0.3729, 0.5455, 0.6997], ["O", 0.6388, 0.2527, 0.6176], ["O", 0.9053, 0.0599, 0.8483], ["O", 0.1938, 0.0542, 0.4565], ["Zr", 0.9321, 0.5517, 0.6696], ["Zr", 0.2102, 0.8867, 0.9143], ["O", 0.2958, 0.6037, 0.5787], ["O", 0.6491, 0.049, 0.9757], ["O", 0.2794, 0.7565, 0.456], ["O", 0.4623, 0.1527, 0.4548], ["O", 0.2946, 0.7894, 0.6606], ["Ti", 0.4999, 0.609, 0.5727], ["Ti", 0.2426, 0.1988, 0.9031], ["O", 0.9594, 0.6972, 0.5766], ["O", 0.7483, 0.7521, 0.9759], ["Ti", 0.213, 0.7611, 0.8029], ["O", 0.0491, 0.3481, 0.4557], ["Ti", 0.0083, 0.178, 0.709], ["O", 0.927, 0.1914, 0.9739], ["O", 0.8739, 0.0708, 0.6679], ["O", 0.064, 0.2751, 0.8956], ["Zr", 0.8507, 0.2397, 0.618], ["Zr", 0.4196, 0.9624, 0.6705], ["Ti", 0.1879, 0.3773, 0.5914], ["O", 0.8879, 0.3286, 0.6834], ["Zr", 0.5943, 0.6242, 0.7026], ["O", 0.0823, 0.4776, 0.5502], ["Ti", 0.135, 0.6984, 0.5481], ["O", 0.9724, 0.0638, 0.486], ["O", 0.4062, 0.1293, 0.7105], ["O", 0.0654, 0.0112, 0.7365], ["O", 0.9055, 0.2001, 0.7574], ["O", 0.7593, 0.9361, 0.4779], ["O", 0.008, 0.0039, 0.9373], ["O", 0.5462, 0.6156, 0.7649], ["O", 0.0733, 0.6973, 0.4907], ["O", 0.1781, 0.0124, 0.659], ["Ti", 0.7467, 0.3463, 0.7305], ["O", 0.6102, 0.963, 0.6378], ["O", 0.2933, 0.0619, 0.9486], ["O", 0.1389, 0.5172, 0.6442], ["O", 0.2622, 0.5819, 0.7988], ["O", 0.4887, 0.7941, 0.5581], ["O", 0.7533, 0.2423, 0.4572], ["O", 0.2626, 0.2292, 0.5619], ["O", 0.6644, 0.1255, 0.7218], ["O", 0.5526, 0.3403, 0.9766], ["O", 0.6146, 0.5412, 0.4574], ["O", 0.3585, 0.3526, 0.6295], ["Zr", 0.8122, 0.0771, 0.5245], ["Zr", 0.1592, 0.0633, 0.5935], ["O", 0.3405, 0.4474, 0.4559], ["O", 0.6631, 0.3095, 0.7859], ["O", 0.7021, 0.6191, 0.5631], ["Zr", 0.8736, 0.4868, 0.5435], ["Ti", 0.49, 0.2627, 0.5831], ["Ti", 0.4329, 0.5051, 0.7954], ["O", 0.5343, 0.8439, 0.455], ["O", 0.7908, 0.5352, 0.7224], ["O", 0.588, 0.3824, 0.7028], ["O", 0.5592, 0.835, 0.7033], ["Zr", 0.5888, 0.2751, 0.8568], ["O", 0.3912, 0.0437, 0.6064], ["O", 0.0861, 0.7812, 0.9576], ["O", 0.3744, 0.8325, 0.9497], ["O", 0.2658, 0.7932, 0.8585], ["O", 0.5048, 0.422, 0.5543], ["O", 0.1537, 0.2949, 0.7114], ["O", 0.7421, 0.9126, 0.5668], ["O", 0.2426, 0.2773, 0.9751]]}, "definitions": "The barrier for holes is the channel's valence edge less the insulator's, and that for electrons is the insulator's conduction edge less the channel's. By our own rule, the glass's valence edge passes over one filled level for every 20 anions, which in oxides usually puts it 0.2 to 0.7 eV under the highest, and with nitrogen can put it further. Its conduction edge passes over up to as many empty levels that are spread over fewer than ten atoms.", "run_times": ["r²SCAN and HSE06 on the channel's crystal in our DFT code (8 atoms): 9 s on 16 vCPUs (AMD EPYC).", "melt, quench and vibrations of the glass with PET-MAD, 6 runs (105 atoms): 2,243 to 2,755 s each on 4 vCPUs (AMD EPYC).", "r²SCAN relaxation of the glass in our DFT code, 6 runs (105 atoms): 144 to 437 s each on 16 vCPUs (AMD EPYC, Intel Xeon).", "levels of the glass in our DFT code, once with HSE06 and twice with dielectric-dependent PBE0, 6 runs (105 atoms): 324 to 544 s each on 16 vCPUs (AMD EPYC, Intel Xeon).", "melt and quench of the insulator on the channel with PET-MAD, 10 runs (231 atoms): 785 to 1,268 s each on 16 vCPUs (AMD EPYC, Intel Xeon).", "r²SCAN relaxation of the stack in our DFT code, 10 runs (231 atoms): 111 to 194 s each on 16 vCPUs (AMD EPYC, Intel Xeon)."]}